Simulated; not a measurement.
{"formula": "VMoSb4", "space_group": "Cm", "property": "electric field gradients and quadrupole couplings", "method": {"name": "r²SCAN", "program": "dft", "known_error": "In our tests on 74 crystals, none a known magnet or with a U, 83 quadrupole couplings lay typically 10% from the measured ones, but small ones can be far off, and in four salts with nearly degenerate d orbitals Fe's Mössbauer splittings were mostly 1.6 to 3 times too large."}, "notes": ["The gradients are for atoms at rest. Vzz is the tensor's principal value of largest size. A coupling is the size of eQVzz/h, for the isotope's tabulated quadrupole moment Q (Stone, IAEA, INDC(NDS)-0833, 2021). A site's number counts its element's sites in the structure's order.", "Spin–orbit coupling is left out, which can move the gradients at and beside Sb. In our tests it moved some heavy elements' by next to nothing, and Bi's in Bi₂Se₃ by over half.", "The gradients are those of the magnetic state, whose order, uneven filling of the orbitals or slight distortion can give a site a gradient or an asymmetry that the structure's symmetry forbids. Where it makes a site's atoms differ, the largest is given. An NQR line leaves out the hyperfine field of that order, which would split it.", "The remaining notes are on the crystal's structure and ground state.", "r²SCAN can give a metal moments that are too large, or that the real one lacks, and can choose the wrong order."], "caution": "Some of these results are doubtful; see the notes after them.", "values": {"sites": {"V": {"Vzz_1e21_V_per_m2": 2.97, "asymmetry": 0.98, "isotope": "51V", "quadrupole_coupling_size_MHz": 3.73, "highest_NQR_line_MHz": 0.716}, "Mo": {"Vzz_1e21_V_per_m2": 6.18, "asymmetry": 1.0, "isotope": "95Mo", "quadrupole_coupling_size_MHz": 3.29, "highest_NQR_line_MHz": 0.87}, "Sb1": {"Vzz_1e21_V_per_m2": -21.7, "asymmetry": 0.37, "Vzz_axis": "at 46° to its shortest bond (to Mo)", "isotope": "121Sb", "quadrupole_coupling_size_MHz": 284, "highest_NQR_line_MHz": 83.2}, "Sb2": {"Vzz_1e21_V_per_m2": 19.4, "asymmetry": 0.74, "Vzz_axis": "at 78° to its shortest bond (to V)", "isotope": "121Sb", "quadrupole_coupling_size_MHz": 255, "highest_NQR_line_MHz": 70.3}, "Sb3": {"Vzz_1e21_V_per_m2": -8.31, "asymmetry": 0.35, "Vzz_axis": "at 39° to its shortest bond (to V)", "isotope": "121Sb", "quadrupole_coupling_size_MHz": 109, "highest_NQR_line_MHz": 32.0}, "Sb4": {"Vzz_1e21_V_per_m2": -7.93, "asymmetry": 0.57, "Vzz_axis": "at 46° to its shortest bond (to Mo)", "isotope": "121Sb", "quadrupole_coupling_size_MHz": 104, "highest_NQR_line_MHz": 29.6}}}, "structure": {"cell": {"a": 10.133, "b": 3.582, "c": 8.223, "beta": 120.46}, "sites": [["V", "2a", 0, 0, 0], ["Mo", "2a", 0.3086, 0, 0.3921], ["Sb", "2a", 0.0058, 0, 0.6617], ["Sb", "2a", 0.3063, 0, 0.7371], ["Sb", "2a", 0.5601, 0, 0.3028], ["Sb", "2a", 0.7511, 0, 0.0928]], "relaxed_in": "r²SCAN", "starting_structure": "a guess, made by putting other elements into another crystal's structure, and relaxing or resizing it with learned potentials"}, "ground_state": {"method": "r²SCAN", "program": "dft", "energy_above_hull_meV_per_atom": 35, "magnetic_order": "antiferromagnetic"}, "notes_on_the_results": {"notes": ["By Löwdin's projections, Sb1's p orbital along the axis of Vzz holds 1.25 electrons, and the two across it 1.02 each on average; Sb2's p orbital along the axis of Vzz holds 0.97 electrons, and the two across it 1.19 each on average; Sb3's p orbital along the axis of Vzz holds 1.19 electrons, and the two across it 1.08 each on average. These counts move charge from anions to cations, so they compare only between sites with like neighbours, and to about 0.03 electron. In our tests such counts followed large changes of a gradient, but not always those of about 10%.", "At V and Mo, a coarser mesh of k-points may change the gradient by up to a quarter, or by 0.04 × 10²¹ V/m² where it is small.", "Where the asymmetry is near 1, Vzz's sign and axis say little."]}, "run_times": {"this_property": ["r²SCAN single point with electric field gradients, 2 runs (12 atoms, spin-polarised): 1.7 min (350 k-points) and 4.1 min (720 k-points) on 16 vCPUs (AMD EPYC).", "r²SCAN single point (12 atoms, 400 k-points, spin-polarised): 2.8 min on 16 vCPUs (AMD EPYC).", "Together these used 2.3 vCPU-hours."]}}